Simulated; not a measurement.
{"formula": "Bi2Ti2O7", "space_group": "C2/m", "property": "point defect", "of": {"defect": "V on Ti's site"}, "method": {"name": "HSE06 supercell at one k-point, with the atoms held where r²SCAN left them after a search in PBEsol, and corrected for its size", "program": "VASP 6.6.1, with our DFT code for the band gap and the permittivities, and pydefect 0.10.1 for the correction", "known_error": "Twelve levels of V to Ni in five semiconductors, none an oxide or halide, lay 0.2 eV too near the valence band on average and up to 0.75."}, "notes": ["Charges from +1 to −1 were calculated, in a supercell of 66 atoms whose images lie 9.7 Å apart. There, at one mean-value k-point, away from Γ, VASP relaxed 14 defect structures with PBEsol, and then, with r²SCAN, the best at each charge that the defect held. A relaxation stops, often at its first step in the second functional, once it is predicted to gain under 4 meV more in the first or 8 meV in the second, and that gain is counted. One that runs out of steps may have up to 50 meV left. The size correction (after Kumagai and Oba) uses a static permittivity of 14 to 42 by axis.", "Where V has a partly filled d or f shell, its levels are less sure, since its structures and spins come from semilocal functionals, and a hybrid too can misplace such a shell.", "Only the nearest neighbours are listed, so longer bonds may be left out.", "In such a compound of Bi and Ti, HSE06's gap may be too wide as well as too narrow, and the levels' depths err with it.", "The remaining notes are on the crystal's structure and ground state.", "With spin–orbit coupling a gap in r²SCAN is usually too narrow, so it needn't be nearer the real one than the gap without."], "caution": "Some of these results are doubtful; see the notes after them.", "values": {"host_band_gap_eV": 3.86, "stable_charges": [1, 0, -1], "transition_levels": [{"charges": "+1/0", "above_valence_band_eV": 2.29, "below_conduction_band_eV": 1.57}, {"charges": "0/-1", "above_valence_band_eV": 2.58, "below_conduction_band_eV": 1.28}]}, "structure": {"cell": {"a": 7.598, "b": 8.203, "c": 5.18, "beta": 96.2}, "sites": [["Bi", "4g", 0, 0.2845, 0], ["Ti", "4i", 0.2391, 0, 0.4594], ["O", "2c", 0, 0, 0.5], ["O", "4i", 0.3922, 0, 0.7719], ["O", "8j", 0.2254, 0.3279, 0.7408]], "relaxed_in": "r²SCAN", "starting_structure": "a calculated one from the Alexandria database"}, "ground_state": {"method": "r²SCAN", "program": "our DFT code", "energy_above_hull_meV_per_atom": 47, "magnetic_order": "none"}, "notes_on_the_results": {"notes": ["VASP then ran HSE06 on three of the defect's structures and on the perfect cell, with the atoms held. Those are the states that were stable in r²SCAN or might become so, with any other spin that lay lowest in PBEsol but that neither of the two could hold, and the hybrid hasn't tested any other charge. The valence-band top is the perfect cell's highest level, moved by r²SCAN's step from its k-point to the true top, and the gap of 3.9 eV is HSE06's by our DFT code. These values leave out spin–orbit coupling, which narrows the ground state's gap by 0.32 eV.", "As the Fermi level rises through the gap, the defect's charge goes from +1 to 0, then −1. (+1/0) lies 2.29 eV above the valence-band top and 1.57 eV below the conduction-band bottom. (0/−1) lies 2.58 eV above the valence-band top and 1.28 eV below the conduction-band bottom.", "Counting from the valence-band top, the study from r²SCAN's energies, in the same gap, has (+1/0) at 2.56 eV; (0/−1) at 2.80 eV.", "At a charge of +1, it has 4 O at 1.70 to 1.78 Å, where Ti had 4 O at 1.79 to 1.89 Å. At a charge of 0, with one unpaired electron and 91% of the atoms' spin on one V, it has 4 O at 1.77 to 1.84 Å, where Ti had 4 O at 1.79 to 1.89 Å. At a charge of −1, with two unpaired electrons and 94% of the atoms' spin on one V, it has 4 O at 1.87 to 1.93 Å, where Ti had 4 O at 1.79 to 1.89 Å.", "At a charge of +1, HSE06 leaves a force of 0.7 eV/Å, net of any in the perfect cell, on an atom, so that state might gain up to some tenths of an eV by relaxing.", "The remaining notes are on the crystal's structure and ground state.", "Another structure of this formula, one from the Materials Project in space group Pna2_1, lies 29 meV per atom below the crystal.", "Without spin–orbit coupling, a wide gap in r²SCAN of an oxide of Bi is typically within about 10% of the measured edge of absorption."]}, "run_times": {"this_property": ["Our DFT code, r²SCAN single point (11 atoms, 54 k-points): 7 s on 4 vCPUs (AMD EPYC).", "Our DFT code, HSE06 single point with band energies (11 atoms, 36 k-points, bands at 4 k-points): 45 s on 16 vCPUs (AMD EPYC).", "Our DFT code, r²SCAN single point with band energies (11 atoms, 128 k-points, bands at 4 k-points): 8 s on 4 vCPUs (AMD EPYC).", "Our DFT code, r²SCAN DFPT Γ-point phonons, permittivity and Born charges with their ground state (11 atoms, 54 k-points, further k-points of its own for the field's response): 20 s on 16 vCPUs (AMD EPYC).", "pydefect, finite-size charge corrections, 15 runs: 2 to 3 s each on 4 vCPUs (AMD EPYC), summing to 33 s.", "Its runs, timed or not, include those on the perfect crystal, and the semilocal search for the defect's structures."]}}